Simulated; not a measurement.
{"formula": "Ho2Si4CN6", "space_group": "P2_1/c", "property": "point defect", "of": {"defect": "P on C's site"}, "method": {"name": "DD-RSH-CAM supercell at one k-point, with the atoms held where r²SCAN left them after a search in PBEsol, and corrected for its size", "program": "VASP 6.6.1, with our DFT code for the band gap and the permittivities, and pydefect 0.10.1 for the correction", "known_error": "Seventeen donors' levels were 0.19 eV from measured ones on average, but the six deeper than 0.1 eV were 0.4 off and the worst 1.7."}, "notes": ["Charges from +1 to −3 were calculated, in a supercell of 104 atoms whose images lie 11.5 Å apart. There, at one mean-value k-point, away from Γ, VASP relaxed 20 defect structures with PBEsol, and then, with r²SCAN, the best at each charge that the defect held. A relaxation stops, often at its first step in the second functional, once it is predicted to gain under 4 meV more in the first or 8 meV in the second, and that gain is counted. One that runs out of steps may have up to 50 meV left. The size correction (after Kumagai and Oba) uses a static permittivity of 14.0 to 18.9 by axis.", "Only the nearest neighbours are listed, so longer bonds may be left out.", "The remaining notes are on the crystal's structure and ground state.", "Ho is calculated as trivalent, with its 4f electrons held in the core, so their moment and levels are left out. Its PAW file is pslibrary's, regenerated with an added f projector that was set by agreement with VASP.", "The gap in r²SCAN is usually too narrow, but the 4f levels that are left out, above all Pr's and Tb's, can really lie inside a wide gap, and make the real one narrower still."], "caution": "Some of these results are doubtful; see the notes after them.", "structure": {"cell": {"a": 5.901, "b": 9.9, "c": 11.839, "beta": 119.6}, "sites": [["Ho", "4e", 0.1552, 0.0877, 0.4175], ["Ho", "4e", 0.1707, 0.0669, 0.9057], ["Si", "4e", 0.1786, 0.2269, 0.6589], ["Si", "4e", 0.2974, 0.7046, 0.8234], ["Si", "4e", 0.3354, 0.7124, 0.5792], ["Si", "4e", 0.4957, 0.521, 0.2502], ["C", "4e", 0.475, 0.7089, 0.247], ["N", "4e", 0.0056, 0.2099, 0.0014], ["N", "4e", 0.021, 0.2388, 0.2466], ["N", "4e", 0.2023, 0.0532, 0.6362], ["N", "4e", 0.2561, 0.5348, 0.7769], ["N", "4e", 0.4409, 0.5445, 0.6009], ["N", "4e", 0.4598, 0.7126, 0.9902]], "relaxed_in": "r²SCAN", "starting_structure": "a calculated one from the Materials Project"}, "values": {"host_band_gap_eV": 5.0, "stable_charges": [1, 0, -1], "further_charges_may_be_stable": true, "transition_levels": [{"charges": "+1/0", "above_valence_band_eV": 4.27, "below_conduction_band_eV": 0.74}, {"charges": "0/-1", "above_valence_band_eV": 4.49, "below_conduction_band_eV": 0.52}]}, "ground_state": {"method": "r²SCAN", "program": "our DFT code", "energy_above_hull_meV_per_atom": 0, "magnetic_order_without_4f_moments": "none"}, "notes_on_the_results": {"notes": ["VASP then ran DD-RSH-CAM on six of the defect's structures and on the perfect cell, with the atoms held. Those are the states that were stable in r²SCAN or might become so, and the hybrid hasn't tested any other charge. The valence-band top is the perfect cell's highest level, moved by r²SCAN's step from its k-point to the true top, and the gap of 5.0 eV is DD-RSH-CAM's by our DFT code. The 4f electrons of Ho are held in the core, so any band edge, level or trapping that they would bring is left out. DD-RSH-CAM's share of exact exchange falls from 100% at short range to 19% at long range, which is the inverse of the crystal's electronic permittivity, and is half way between at 0.3 Å.", "A charge of −2 isn't counted, since in r²SCAN the last carrier at −2 lies on the host, and is repelled by the defect.", "As the Fermi level rises through the gap, the defect's charge seems to go from +1 to 0, then −1, then −2. (+1/0) lies 4.27 eV above the valence-band top and 0.74 eV below the conduction-band bottom. (0/−1) lies 4.49 eV above the valence-band top and 0.52 eV below the conduction-band bottom. (−1/−2) isn't settled, and came out 4.71 eV above the valence-band top and 0.29 eV below the conduction-band bottom.", "Counting from the valence-band top, the study from r²SCAN's energies, in HSE06's gap of 4.4 eV, has (+1/0) at 3.80 eV; (0/−1) unsettled at 4.21 eV; (−1/−2) at 4.42 eV. That puts (+1/0) 0.63 eV and (−1/−2) 0.00 eV below HSE06's conduction-band bottom. That study's energy at a charge of 0 isn't plain r²SCAN's, whose self-interaction tends to spread a carrier. The trapped electron's energy is taken from its orbital, as calculated in the same structure without that carrier. Not all of that study's levels are settled.", "At a charge of +1, it has 4 Si at 2.13 to 2.19 Å, where C had 4 Si at 1.86 to 1.90 Å. At a charge of 0, with one unpaired electron and 72% of the atoms' spin on two Ho, it has 4 Si at 2.13 to 2.20 Å, where C had 4 Si at 1.86 to 1.90 Å. At a charge of −1, it has 4 Si at 2.11 to 2.49 Å, where C had 4 Si at 1.86 to 1.90 Å. At a charge of −2, with one unpaired electron and 72% of the atoms' spin on two Ho, it has 4 Si at 2.12 to 2.52 Å, where C had 4 Si at 1.86 to 1.90 Å.", "With self-interaction taken out, the study in r²SCAN traps an electron 0.63 eV from the conduction-band bottom, at a charge of 0. Methods can differ by half an eV or more on such a carrier, even on one structure.", "That near the conduction-band bottom, and at so high a charge, (−1/−2) may not lie in the gap at all, given the error of the correction for the cell's size.", "The charge 0 is stable by only 0.11 eV, which is within this method's error, so it may not be stable at all."]}, "run_times": {"this_property": ["Our DFT code, r²SCAN DFPT permittivity and Born charges with their ground state (52 atoms, 16 k-points, 72-point k-mesh for the field's response in a reduced basis): 18 min on 16 vCPUs (Intel Xeon).", "Our DFT code, RPA@r²SCAN dielectric matrix at one q-point with its ground state (52 atoms, 2 k-points, 2,509 empty bands, 100 eV screening cutoff): 4.0 min on 16 vCPUs (Intel Xeon).", "Our DFT code, DD-RSH-CAM single point (52 atoms, 8 k-points): 6.8 min on 16 vCPUs (Intel Xeon).", "Our DFT code, DD-RSH-CAM's screened stand-in single point with band energies (52 atoms, 8 k-points, bands at 2 k-points): 5.9 min on 16 vCPUs (Intel Xeon).", "Our DFT code, r²SCAN single point (52 atoms, 16 k-points): 12 s on 16 vCPUs (Intel Xeon).", "Our DFT code, HSE06 single point with band energies (52 atoms, 8 k-points, bands at 2 k-points): 5.1 min on 16 vCPUs (Intel Xeon).", "Our DFT code, r²SCAN single point with band energies (52 atoms, 45 k-points, bands at 4 k-points): 22 s on 16 vCPUs (Intel Xeon).", "Our DFT code, r²SCAN DFPT Γ-point phonons, permittivity and Born charges with their ground state (52 atoms, 16 k-points, 72-point k-mesh for the field's response in a reduced basis): 91 min on 16 vCPUs (Intel Xeon).", "pydefect, finite-size charge corrections, 33 runs: 1 to 5 s each on 4 vCPUs (AMD EPYC), summing to 92 s.", "Its runs, timed or not, include those on the perfect crystal, and the semilocal search for the defect's structures."]}}